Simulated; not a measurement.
{"formula": "LaGaO3", "space_group": "Pnma", "property": "how the gap and the moments change with volume and pressure", "method": {"name": "a calculation under pressure, starting from the crystal as relaxed in BEEF-vdW", "program": "VASP 6.6.1", "run_in": "BEEF-vdW", "as_run": ["VASP calculated the response to pressure, in BEEF-vdW."], "in_general": "The crystal is held at 2% less and more volume, or 1% if its gap is narrow, with its shape and atoms relaxed, in the ground state's own method and magnetic order. The gap is that method's own, and not a hybrid's. No slope counts where the two sides differ widely, as when another band edge or spin state takes over. Our DFT code or VASP gives each cell's forces, stress, moments and levels. Our DFT code relaxes the atoms, and our own scripts do so for VASP, whose stress they correct for its cutoff. They also choose the cells and take differences."}, "structure": {"cell": {"a": 5.603, "b": 7.917, "c": 5.583}, "sites": [["La", "4c", 0.0315, 0.25, 0.4928], ["Ga", "4a", 0, 0, 0], ["O", "4c", -0.0148, 0.25, 0.9232], ["O", "8d", 0.2155, 0.5412, 0.7163]], "relaxed_in": "BEEF-vdW", "starting_structure": "a measured one from the Crystallography Open Database"}, "values": {"gap's_slope_with_the_logarithm_of_the_volume_in_eV": -9.91, "gap's_slope_with_pressure_in_meV_per_GPa": 68.0, "least_direct_gap's_slope_with_the_logarithm_of_the_volume_in_eV": -10.07, "growth_of_the_moments_for_1%_more_volume_in_%": null, "bulk_modulus_under_hydrostatic_pressure_in_GPa": 146}, "notes_on_the_results": {"notes": ["VASP calculated the response to pressure, in BEEF-vdW.", "Under pressure: with 2% less and more volume (steps of 0.02 in ln V), and the shape and atoms relaxed, the pressure changes by +3.05 and −2.78 GPa, which is a bulk modulus of 146 GPa. Each 1% of volume changes a by 0.43%, b by 0.33% and c by 0.24%.", "The BEEF-vdW gap changes by +200 meV when squeezed and by −196 meV when stretched, so dE/d ln V is −9.91 eV and dE/dP is 68.0 meV per GPa.", "The least direct gap changes by +203 meV when squeezed and by −200 meV when stretched, so its dE/d ln V is −10.07 eV and its dE/dP is 69.1 meV per GPa."]}, "run_times": {"this_calculation": ["The learned potential PET-OMat, finite-difference Hessian to precondition DFT's relaxation, 6 runs (20 atoms): 8 to 13 s each on 4 vCPUs (Intel Xeon), summing to 64 s.", "VASP, BEEF-vdW relaxation in a fixed cell, 6 runs (20 atoms, 150 k-points): from 3.3 min to 8.4 min (both of those: 2 steps) on 32 vCPUs, summing to 38 min.", "VASP, BEEF-vdW single point with band energies, 3 runs (20 atoms, 36 k-points): from 2.9 min (bands at 45 k-points) to 6.0 min (bands at 61 k-points) on 32 vCPUs, summing to 13 min.", "Together these used 27 vCPU-hours."]}}